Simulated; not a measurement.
{"formula": "YRh3Si2", "space_group": "Imma", "property": "Seebeck coefficient against doping and temperature", "of": {"carriers": "holes"}, "method": {"name": "Boltzmann equation at a constant relaxation time, on r²SCAN's bands with spin–orbit coupling", "program": "Our DFT code and BoltzTraP2 26.3.1", "known_error": "In our tests on six undoped semimetals at 300 K, it had the wrong sign in four, and missed the measured coefficients by 9 to 177 μV/K. In later tests with our DFT code on ScAs and WSi₂, whose bands overlap by over 1 eV, it had the right signs, and missed their small coefficients by up to 7 μV/K. Our only test on a doped crystal whose bands overlap by over 0.1 eV in r²SCAN was Cu₃SbSe₄, which is really a semiconductor, and there it missed measured coefficients by up to 340 μV/K."}, "notes": ["BoltzTraP2 interpolated the bands from 780 k-points that symmetry leaves distinct, and misses further points near the edges by about 7 meV.", "Each mass is that of one parabolic band with as many holes and the same conductivity or Seebeck coefficient. Those are of the holes alone, and count the undoped crystal's own among them.", "The values without an axis are for grains of all orientations side by side.", "While one sign of carrier conducts, the coefficient depends on how the relaxation time changes with energy, and not on its length. The second set of values has scattering in proportion to the density of states, which in doped crystals missed measurements by more, nearly always falling short, and sometimes had the wrong sign. Among undoped semimetals it had the measured sign in CoSi, NbP, NbAs, TaAs and ScAs, but on r²SCAN's bands not in Fe₂VAl.", "Doping only moves the Fermi level in the static crystal's bands, which is crude at 10²¹ per cm³. Phonon drag and polarons are left out, and whether the crystal can be so doped or so heated isn't calculated."], "caution": "Some of these results are doubtful; see the notes after them.", "values": {"net_doping_per_cm3": [1e+18, 1e+19, 1e+20, 1e+21], "seebeck_coefficient_microvolt_per_K": {"300 K": [9, 9, 9, 8], "600 K": [14, 14, 14, 15], "900 K": [15, 15, 15, 20]}, "seebeck_coefficient_with_scattering_by_density_of_states_microvolt_per_K": {"300 K": [-6, -7, -8, -12], "600 K": [-6, -6, -7, -15], "900 K": [-5, -5, -6, -14]}, "seebeck_coefficient_by_axis_microvolt_per_K": {"a": {"300 K": [13, 13, 12, 10], "600 K": [22, 22, 22, 22], "900 K": [29, 29, 29, 32]}, "b": {"300 K": [3, 3, 3, -4], "600 K": [-1, -1, -1, -6], "900 K": [-10, -10, -10, -11]}, "c": {"300 K": [2, 2, 3, 9], "600 K": [-4, -4, -2, 6], "900 K": [-17, -17, -15, -5]}}, "conductivity_over_relaxation_time_1e18_per_ohm_m_s": {"300 K": [150, 150, 150, 170], "600 K": [150, 150, 150, 160], "900 K": [150, 150, 150, 160]}, "conductivity_over_relaxation_time_by_axis_1e18_per_ohm_m_s": {"a": {"300 K": [300, 300, 310, 350], "600 K": [300, 300, 310, 340], "900 K": [310, 310, 310, 340]}, "b": {"300 K": [74, 74, 75, 75], "600 K": [73, 73, 73, 73], "900 K": [74, 74, 73, 72]}, "c": {"300 K": [71, 71, 71, 77], "600 K": [75, 75, 75, 77], "900 K": [80, 79, 79, 78]}}, "undoped_seebeck_coefficient_microvolt_per_K": {"300 K": 9, "600 K": 14, "900 K": 15}, "undoped_seebeck_coefficient_with_scattering_by_density_of_states_microvolt_per_K": {"300 K": -6, "600 K": -6, "900 K": -5}, "undoped_seebeck_coefficient_by_axis_microvolt_per_K": {"a": {"300 K": 13, "600 K": 22, "900 K": 29}, "b": {"300 K": 3, "600 K": -1, "900 K": -10}, "c": {"300 K": 2, "600 K": -4, "900 K": -17}}, "undoped_conductivity_over_relaxation_time_1e18_per_ohm_m_s": {"300 K": 150, "600 K": 150, "900 K": 150}, "undoped_conductivity_over_relaxation_time_by_axis_1e18_per_ohm_m_s": {"a": {"300 K": 300, "600 K": 300, "900 K": 310}, "b": {"300 K": 74, "600 K": 73, "900 K": 74}, "c": {"300 K": 71, "600 K": 75, "900 K": 80}}, "undoped_carriers_of_each_sign_per_cm3": {"300 K": 7.9e+20, "600 K": 8.6e+20, "900 K": 9.9e+20}, "fermi_level_below_the_valence_band_top_eV": {"300 K": [0.39, 0.39, 0.4, 0.48], "600 K": [0.38, 0.38, 0.39, 0.47], "900 K": [0.37, 0.37, 0.38, 0.46]}, "conductivity_mass_in_electron_masses": {"300 K": [0.21, 0.21, 0.22, 0.29], "600 K": [0.24, 0.24, 0.24, 0.31], "900 K": [0.28, 0.28, 0.28, 0.35]}, "seebeck_mass_in_electron_masses": {"300 K": [0.85, 0.85, 0.85, 0.83], "600 K": [0.85, 0.85, 0.86, 0.87], "900 K": [0.88, 0.88, 0.89, 0.91]}, "highest_power_factor_over_relaxation_time_1e10_W_per_m_K2_s": {"300 K": 1.3, "600 K": 3.8, "900 K": 6.4}, "doping_at_that_power_factor_per_cm3": {"300 K": 1e+19, "600 K": 1e+21, "900 K": 1e+21}, "seebeck_coefficient_at_that_power_factor_microvolt_per_K": {"300 K": 9, "600 K": 15, "900 K": 20}, "overlap_of_these_bands_eV": 0.61}, "structure": {"cell": {"a": 7.133, "b": 9.571, "c": 5.522}, "sites": [["Y", "4e", 0, 0.25, 0.7081], ["Rh", "4c", 0.25, 0.25, 0.25], ["Rh", "8f", 0.2848, 0, 0], ["Si", "8h", 0, 0.078, 0.1954]], "relaxed_in": "r²SCAN", "starting_structure": "a calculated one from the Materials Project"}, "ground_state": {"method": "r²SCAN", "program": "our DFT code", "energy_above_hull_meV_per_atom": 0, "magnetic_order": "none"}, "repeats": [{"of": "Boltzmann transport at a constant relaxation time", "report": ["It rests on VASP's bands in r²SCAN, with spin–orbit coupling. Only the bands were repeated. Any amount by which they were moved apart is set by the first code's gaps, and is unchecked. The interpolation, the sums and what is assumed of the scattering are the same for both codes.", "The bands then have an overlap of 0.60 eV.", "At the same dopings, the Seebeck coefficients in μV/K are 9, 9, 9 and 8 at 300 K; 14, 14, 14 and 15 at 600 K; 14, 14, 15 and 20 at 900 K.", "Undoped, the coefficient is 9 at 300 K; 14 at 600 K; 14 at 900 K.", "The doped conductivities over the relaxation time, in 10¹⁸/(Ω m s), are 150, 150, 150 and 170 at 300 K; 150, 150, 150 and 160 at 600 K; 150, 150, 150 and 160 at 900 K."], "run_times": {"this_calculation": ["BoltzTraP2, band interpolation and Boltzmann transport (12 atoms, 24 bands, 780 irreducible k-points): 32 s on 4 vCPUs (AMD EPYC).", "BoltzTraP2, band interpolation and search for valleys (12 atoms, 24 bands, 780 irreducible k-points): 18 s on 4 vCPUs (AMD EPYC)."]}}], "notes_on_the_results": {"notes": ["The undoped crystal's own electrons and holes change the coefficient by 10 μV/K or more up to 10²¹ per cm³ at 300 K, up to 10²¹ at 600 K and up to 10²¹ at 900 K, and the second set's often at heavier doping and lower temperature too. Those values hang on the overlap, and on giving electrons and holes the same relaxation time.", "The bands have an overlap of 0.61 eV, against an overlap of 0.68 eV without spin–orbit coupling. A narrow gap or an overlap can change much with the method, and these results with it.", "Within 0.3 eV of their top, the valence bands have maxima at a point near k = (0.31, 0, 0) (2 valleys), at a point near k = (0.3, 0.52, 0.49) (8 valleys, 0.03 eV lower) and at the zone-boundary point k = (0.5, 0, 0.5) (2 valleys, 0.09 eV lower). Here k is in the reciprocal axes of the conventional cell. Valleys with a barrier of under 15 meV between them count as one.", "If the real crystal has a gap, even HSE06 may leave it too narrow or closed, since the structure was relaxed without one, which can move the bonds that set it.", "The undoped values hang on the overlap, and the coefficient above all on the assumption that electrons and holes have the same relaxation time. At 300, 600 and 900 K the two sets disagree even in its sign, so the bands alone don't settle it.", "The highest power factor is sought among the dopings of 10¹⁷ to 10²¹ per cm³ that give the coefficient the carriers' own sign, and leave the Fermi level within 0.5 eV of the overlap. At 600 and 900 K it is still rising at one of those limits. At 300, 600 and 900 K its coefficient is under 100 μV/K in size, so the carriers' own conduction of heat would leave a poor thermoelectric.", "The remaining notes are on the crystal's structure and ground state.", "Learned potentials relaxed some other structures of this formula and put them higher, and DFT didn't calculate them, so one may still be lower."]}, "run_times": {"this_property": ["Our DFT code, r²SCAN+SOC single point with band energies, 6 runs (12 atoms, 288 k-points): from 27 s (bands at 38 k-points) to 62 s (bands at 246 k-points) on 16 vCPUs (AMD EPYC), summing to 4.2 min.", "BoltzTraP2, band interpolation and Boltzmann transport (12 atoms, 12 bands, 780 irreducible k-points): 22 s on 4 vCPUs (Intel Xeon).", "BoltzTraP2, band interpolation and search for valleys (12 atoms, 12 bands, 780 irreducible k-points): 15 s on 4 vCPUs (Intel Xeon).", "Together these used 70 vCPU-minutes."]}}